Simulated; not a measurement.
{"formula": "KTb(CO3)2", "space_group": "C2/c", "property": "effective masses", "method": {"name": "r²SCAN without spin–orbit coupling or phonons, as the bare bands' conductivity masses, averaged over each edge's carriers at 300 K", "program": "Our DFT code and BoltzTraP2 26.3.1"}, "notes": ["A carrier's mass is the harmonic mean over directions.", "The distance to the next band is the least at one k-point, among the states within 0.1 eV of the edge.", "Real 4f levels, which are left out, can lie within the gap, and then take the place of a band edge.", "Coordinates of k are in the reciprocal axes of the conventional cell.", "The remaining notes are on the crystal's structure and ground state.", "Tb is calculated as trivalent, with its 4f electrons held in the core, so their moment and levels are left out. Its PAW file is pslibrary's, regenerated with an added f projector that was set by agreement with VASP.", "Tb's filled 4f level can really lie above the anions' bands, and narrow the gap greatly.", "The gap in r²SCAN is usually too narrow, unless a real 4f level lies inside it."], "caution": "Some of these results are doubtful; see the notes after them.", "structure": {"cell": {"a": 8.404, "b": 9.59, "c": 6.926, "beta": 110.26}, "sites": [["K", "4e", 0, 0.1239, 0.25], ["Tb", "4e", 0, 0.5943, 0.25], ["C", "8f", 0.2316, 0.376, 0.2565], ["O", "8f", 0.0857, 0.3831, 0.1063], ["O", "8f", 0.1739, 0.2298, 0.7212], ["O", "8f", 0.231, 0.021, 0.6179]], "relaxed_in": "r²SCAN", "starting_structure": "a calculated one from the Alexandria database"}, "values": {"electron_mass_mₑ": 1.3, "electron_masses_by_direction_mₑ": {"at 3° from the normal to the bc plane": 0.96, "along b": 1.0, "at 3° from c": 2.8}, "electron_density_of_states_mass_mₑ": 1.4, "effective_density_of_conduction_states_at_300_K_per_cm3": 4e+19, "conduction_bottom_at": "zone-boundary point k = (0, 1, 0)", "distance_to_the_next_conduction_band_eV": 0.27, "hole_mass_mₑ": 3.5, "hole_masses_by_direction_mₑ": {"at 13° from [101]": 2.2, "along b": 3.0, "at 2° from [10−1]": 14}, "hole_density_of_states_mass_mₑ": 4.7, "effective_density_of_valence_states_at_300_K_per_cm3": 2.5e+20, "valence_top_at": "zone-boundary point k = (0, 1, 0)", "distance_to_the_next_valence_band_eV": 0.36}, "ground_state": {"method": "r²SCAN", "program": "our DFT code", "energy_above_hull_meV_per_atom": 0, "magnetic_order_without_4f_moments": "none"}, "notes_on_the_results": {"on_the_method": {"known_error": "We have no test on bands as narrow as its holes', whose masses depend strongly on the functional, and whose real carriers often hop as small polarons."}}, "run_times": {"this_property": ["Our DFT code, r²SCAN single point with band energies, 5 runs (20 atoms, 45 k-points): from 12 s (bands at 63 k-points) to 23 s (bands at 271 k-points) on 16 vCPUs (Intel Xeon), summing to 84 s.", "BoltzTraP2, band interpolation and Boltzmann transport (20 atoms, 6 bands, 570 irreducible k-points): 7 s on 4 vCPUs (AMD EPYC).", "Together these used 23 vCPU-minutes."]}}